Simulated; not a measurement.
{"formula": "CH7F5N6O2S", "space_group": "P-1", "property": "electric field gradients and quadrupole couplings", "method": {"name": "r²SCAN+rVV10", "program": "dft", "known_error": "In our tests on 74 crystals, 83 quadrupole couplings of various elements lay typically 10% from the measured ones, and within 25% four times in five, though small ones can be far off."}, "notes": ["The gradients are for atoms at rest. Vzz is the tensor's principal value of largest size. A coupling is the size of eQVzz/h, for the isotope's tabulated quadrupole moment Q (Stone, IAEA, INDC(NDS)-0833, 2021). A site's number counts its element's sites in the structure's order.", "Our tests had no ²H, and no ¹⁴N in a molecule. Where water or a CH₃, NH₃ or NH₄ group turns, a measured coupling is an average, and can be far smaller.", "The remaining notes are on the crystal's structure and ground state.", "In a crystal of molecules, the gap in r²SCAN+rVV10 was typically 35 to 45% narrower than by G₀W₀ in our tests."], "caution": "Some of these results are doubtful; see the notes after them.", "structure": {"cell": {"a": 6.818, "b": 7.579, "c": 8.347, "alpha": 94.46, "beta": 106.92, "gamma": 96.51}, "sites": [["C", "2i", 0.1637, 0.3629, 0.0524], ["H", "2i", 0.0423, 0.8143, 0.8895], ["H", "2i", 0.0501, 0.8344, 0.1005], ["H", "2i", 0.1581, 0.3793, 0.8096], ["H", "2i", 0.1955, 0.393, 0.3066], ["H", "2i", 0.329, 0.5434, 0.965], ["H", "2i", 0.3464, 0.6916, 0.3059], ["H", "2i", 0.5292, 0.5647, 0.3181], ["O", "2i", 0.0707, 0.7551, 0.3767], ["O", "2i", 0.1592, 0.3681, 0.5178], ["N", "2i", 0.0122, 0.7255, 0.5013], ["N", "2i", 0.0236, 0.2158, 0.0201], ["N", "2i", 0.1152, 0.7855, 0.6592], ["N", "2i", 0.2299, 0.428, 0.932], ["N", "2i", 0.2414, 0.4415, 0.2103], ["N", "2i", 0.3922, 0.5922, 0.2428], ["S", "2i", 0.3587, 0.897, 0.708], ["F", "2i", 0.3027, 0.0379, 0.8344], ["F", "2i", 0.3123, 0.0284, 0.566], ["F", "2i", 0.4285, 0.7771, 0.8602], ["F", "2i", 0.4373, 0.7608, 0.5913], ["F", "2i", 0.408, 0.9998, 0.2276]], "relaxed_in": "r²SCAN+rVV10", "starting_structure": "a measured one from the Crystallography Open Database"}, "values": {"sites": {"C": {"Vzz_1e21_V_per_m2": 2.59, "asymmetry": 0.08}, "H1": {"Vzz_1e21_V_per_m2": 3.42, "asymmetry": 0.19, "isotope": "2H", "quadrupole_coupling_size_MHz": 0.237, "highest_NQR_line_MHz": 0.189}, "H2": {"Vzz_1e21_V_per_m2": 3.75, "asymmetry": 0.17, "isotope": "2H", "quadrupole_coupling_size_MHz": 0.259, "highest_NQR_line_MHz": 0.206}, "H3": {"Vzz_1e21_V_per_m2": 3.32, "asymmetry": 0.18, "isotope": "2H", "quadrupole_coupling_size_MHz": 0.229, "highest_NQR_line_MHz": 0.183}, "H4": {"Vzz_1e21_V_per_m2": 2.97, "asymmetry": 0.25, "isotope": "2H", "quadrupole_coupling_size_MHz": 0.205, "highest_NQR_line_MHz": 0.167}, "H5": {"Vzz_1e21_V_per_m2": 3.61, "asymmetry": 0.14, "isotope": "2H", "quadrupole_coupling_size_MHz": 0.249, "highest_NQR_line_MHz": 0.196}, "H6": {"Vzz_1e21_V_per_m2": 3.5, "asymmetry": 0.17, "isotope": "2H", "quadrupole_coupling_size_MHz": 0.242, "highest_NQR_line_MHz": 0.192}, "H7": {"Vzz_1e21_V_per_m2": 3.45, "asymmetry": 0.17, "isotope": "2H", "quadrupole_coupling_size_MHz": 0.238, "highest_NQR_line_MHz": 0.189}, "O1": {"Vzz_1e21_V_per_m2": 21.8, "asymmetry": 0.82, "isotope": "17O", "quadrupole_coupling_size_MHz": 13.5, "highest_NQR_line_MHz": 3.67}, "O2": {"Vzz_1e21_V_per_m2": 22.2, "asymmetry": 0.63, "isotope": "17O", "quadrupole_coupling_size_MHz": 13.8, "highest_NQR_line_MHz": 3.87}, "N1": {"Vzz_1e21_V_per_m2": 0.9, "asymmetry": 0.83, "Vzz_axis": "at 15° to its shortest bond (to O)", "isotope": "14N", "quadrupole_coupling_size_MHz": 0.444, "highest_NQR_line_MHz": 0.426}, "N2": {"Vzz_1e21_V_per_m2": -9.13, "asymmetry": 0.28, "Vzz_axis": "at 84° to the line to its nearest atom, an H", "isotope": "14N", "quadrupole_coupling_size_MHz": 4.51, "highest_NQR_line_MHz": 3.7}, "N3": {"Vzz_1e21_V_per_m2": 10.5, "asymmetry": 0.47, "Vzz_axis": "at 30° to its shortest bond (to N)", "isotope": "14N", "quadrupole_coupling_size_MHz": 5.21, "highest_NQR_line_MHz": 4.51}, "N4": {"Vzz_1e21_V_per_m2": -7.9, "asymmetry": 0.37, "Vzz_axis": "at 86° to the line to its nearest atom, an H", "isotope": "14N", "quadrupole_coupling_size_MHz": 3.9, "highest_NQR_line_MHz": 3.29}, "N5": {"Vzz_1e21_V_per_m2": -11.3, "asymmetry": 0.51, "Vzz_axis": "at 90° to the line to its nearest atom, an H", "isotope": "14N", "quadrupole_coupling_size_MHz": 5.56, "highest_NQR_line_MHz": 4.88}, "N6": {"Vzz_1e21_V_per_m2": -12.2, "asymmetry": 0.78, "Vzz_axis": "at 64° to the line to its nearest atom, an H", "isotope": "14N", "quadrupole_coupling_size_MHz": 6.02, "highest_NQR_line_MHz": 5.68}, "S": {"Vzz_1e21_V_per_m2": -6.9, "asymmetry": 0.06, "isotope": "33S", "quadrupole_coupling_size_MHz": 11.6, "highest_NQR_line_MHz": 5.8}, "F1": {"Vzz_1e21_V_per_m2": 27.5, "asymmetry": 0.03}, "F2": {"Vzz_1e21_V_per_m2": 27.1, "asymmetry": 0.02}, "F3": {"Vzz_1e21_V_per_m2": 27.4, "asymmetry": 0.04}, "F4": {"Vzz_1e21_V_per_m2": 26.9, "asymmetry": 0.02}, "F5": {"Vzz_1e21_V_per_m2": 28.8, "asymmetry": 0.0}}}, "ground_state": {"method": "r²SCAN+rVV10", "program": "dft", "energy_above_hull_meV_per_atom": 402, "magnetic_order": "none"}, "notes_on_the_results": {"notes": ["By Löwdin's projections, N3's p orbital along the axis of Vzz holds 1.00 electrons, and the two across it 1.48 each on average; N5's p orbital along the axis of Vzz holds 1.66 electrons, and the two across it 1.17 each on average; N6's p orbital along the axis of Vzz holds 1.79 electrons, and the two across it 1.17 each on average. These counts move charge from anions to cations, so they compare only between sites with like neighbours, and to about 0.03 electron. In our tests such counts followed large changes of a gradient, but not always those of about 10%.", "Where the asymmetry is near 1, Vzz's sign and axis say little.", "The remaining notes are on the crystal's structure and ground state.", "Its volume ends 8% smaller and its cell's b ends 6% shorter than in the measured structure from which it began. The calculation leaves out thermal and zero-point expansion."]}, "run_times": {"this_property": ["r²SCAN+rVV10 single point with electric field gradients (44 atoms, 112 k-points): 33 s on 16 vCPUs (Intel Xeon).", "r²SCAN+rVV10 single point (44 atoms, 112 k-points): 46 s on 16 vCPUs (Intel Xeon).", "Together these used 21 vCPU-minutes."]}}